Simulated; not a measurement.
{"formula": "LiTlPb2Br6", "space_group": "R3", "property": "relaxed structure and formation energy", "method": {"name": "r²SCAN+rVV10", "program": "dft"}, "notes": ["A learned potential took the relaxation's first steps, and DFT finished it. No distortion of lower symmetry was looked for, except any that an order of spins or orbitals brings, so the crystal may be unstable against one.", "The values with spin–orbit coupling rest on a further run, with no atom moved. All the others leave it out. In our tests on four compounds of Pb, formation energies lay 0.12 eV per atom below measured enthalpies on average without the coupling, and 0.03 below with it.", "The hull is built from a list of measured and predicted phases of these elements, in the same method. Most of those were relaxed by a learned potential and then loosely by DFT, which in a few left the potential's cell as it was.", "Without spin–orbit coupling, which lowers free atoms of Tl, Pb, Bi and Po, the cohesive energy is too high.", "A label such as Pb1 counts that element's sites, in the structure's order.", "The formation energy is relative to bcc Li, hcp Tl, fcc Pb and solid Br₂.", "Our list of phases has no other structure of this formula, so none was compared.", "Without spin–orbit coupling, the gap in r²SCAN+rVV10 of a halide of Tl or Pb is typically about 10% too narrow.", "With spin–orbit coupling a gap in r²SCAN+rVV10 is usually too narrow, so it needn't be nearer the real one than the gap without."], "structure": {"cell": {"a": 7.527, "c": 20.525}, "sites": [["Li", "3a", 0, 0, 0], ["Tl", "3a", 0, 0, 0.4845], ["Pb", "3a", 0, 0, 0.1924], ["Pb", "3a", 0, 0, 0.678], ["Br", "9b", 0.0268, 0.3501, 0.5944], ["Br", "9b", 0.064, 0.7004, 0.7534]], "relaxed_in": "r²SCAN+rVV10", "before_relaxation": {"source": "a calculated one from the Alexandria database", "space_group": "R3", "cell": {"a": 7.667, "c": 20.891}, "sites": [["Li", "3a", 0, 0, 0], ["Tl", "3a", 0, 0, 0.4811], ["Pb", "3a", 0, 0, 0.1904], ["Pb", "3a", 0, 0, 0.6776], ["Br", "9b", 0.0188, 0.3408, 0.5934], ["Br", "9b", 0.0677, 0.7004, 0.751]]}}, "values": {"formation_energy_eV_per_atom": -1.115, "energy_above_hull_meV_per_atom": 73, "cohesive_energy_eV_per_atom": 3.02, "band_gap_eV": 3.06, "gap_is_direct": true, "least_direct_gap_eV": 3.06, "density_g_per_cm3": 5.47, "volume_Å3_per_atom": 33.57, "magnetic_order": "none", "formation_energy_with_spin_orbit_eV_per_atom": -1.041, "band_gap_with_spin_orbit_eV": 2.13, "least_direct_gap_with_spin_orbit_eV": 2.16, "dimensions_of_bonding": 3, "is_polar": true, "nearest_neighbours_Å": {"Li–Br": 2.78, "Pb–Br": 2.97, "Tl–Br": 3.17}, "neighbours": {"Li": "6 Br (3 at 2.78 and 3 at 2.80 Å) [LiBr₆ octahedron, angles 84 to 95°]", "Tl": "6 Br (3 at 3.17 and 3 at 3.40 Å) [TlBr₆ octahedron, angles 81 to 104°]", "Pb1": "6 Br (3 at 3.00 and 3 at 3.06 Å) [PbBr₆ octahedron, angles 75 to 100°]", "Pb2": "6 Br (3 at 2.97 and 3 at 3.07 Å) [PbBr₆ octahedron, angles 79 to 95°]", "Br1": "1 Li at 2.78 Å, 2 Pb at 3.00 and 3.07 Å and 1 Tl at 3.40 Å", "Br2": "1 Li at 2.80 Å, 2 Pb at 2.97 and 3.06 Å and 1 Tl at 3.17 Å"}, "shortest_distances_of_other_pairs_Å": {"Li–Pb": 3.95, "Tl–Pb": 3.97}, "lowest_mixture_of_other_formulas": [{"formula": "TlPb2Br5", "space_group": "P2_1/c", "share_of_atoms": 0.8, "formation_energy_eV_per_atom": -1.051, "structure_is_from": "the Materials Project"}, {"formula": "LiBr", "space_group": "Fm-3m", "share_of_atoms": 0.2, "formation_energy_eV_per_atom": -1.736, "structure_is_from": "the Materials Project"}], "energy_above_that_mixture_meV_per_atom": 73}, "notes_on_the_results": {"notes": ["Through its 6 Br, Li shares a face with 1 Pb, edges with 3 Pb, and corners with 6 Tl and 3 Pb. Through its 6 Br, Tl shares a face with 1 Pb, edges with 3 Pb, and corners with 6 Li and 3 Pb. Through its 6 Br, Pb1 shares a face with 1 Li, edges with 3 Tl, and corners with 3 Li and 6 Pb (Pb–Br–Pb 124 to 143°). Through its 6 Br, Pb2 shares a face with 1 Tl, edges with 3 Li, and corners with 3 Tl and 6 Pb (Pb–Br–Pb 124 to 143°).", "No moments survive from a start with parallel spins.", "The band gap is direct, at Γ."], "on_the_method": {"known_error": "On compounds with a large volume per atom in our tests, it missed measured formation enthalpies by 0.06 eV per atom and volumes by 1.7% on average. Its competing phases and elements may have used any of our builds. Put on one zero, their energies agreed within 0.13 meV per atom in nine of ten, but about one magnetic run in fifty ended in another state."}}, "run_times": {"relaxation_and_ground_state": ["The learned potential PET-MAD, first guess at the structure, which DFT may not use (10 atoms): 8 s on 4 vCPUs (AMD EPYC).", "r²SCAN+rVV10 single point, 2 runs (10 atoms): 8 s (25 k-points) and 11 s (3×3×3 k-mesh, spin-polarised) on 4 vCPUs (Intel Xeon).", "r²SCAN+rVV10 relaxation (10 atoms, 3×3×3 k-mesh, 6 steps): 12 s on 4 vCPUs (Intel Xeon).", "r²SCAN+rVV10 relaxation (10 atoms, 5×5×5 k-mesh, 2 steps): 11 s on 16 vCPUs (Intel Xeon).", "r²SCAN+rVV10 single point with band energies (10 atoms, 3×3×3 k-mesh, bands at 50 k-points): 8 s on 16 vCPUs (Intel Xeon).", "r²SCAN+rVV10 single point with band energies (10 atoms, 3×3×3 k-mesh, bands at 4 k-points): 8 s on 4 vCPUs (Intel Xeon).", "r²SCAN+rVV10+SOC single point with band energies, 2 runs (10 atoms, 25 k-points): 9 s (bands at 9 k-points) and 20 s (with a search for the band edges over many further k-points) on 16 vCPUs (Intel Xeon).", "Together these used 16 vCPU-minutes."]}}